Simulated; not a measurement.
{"formula": "Rb3Nd2TbS6", "space_group": "C2/m", "property": "electric field gradients and quadrupole couplings", "method": {"name": "r²SCAN+rVV10", "program": "our DFT code", "known_error": "In our tests on 74 crystals, 83 quadrupole couplings of various elements lay typically 10% from the measured ones, and within 25% four times in five, though small ones can be far off."}, "notes": ["The gradients are for atoms at rest. Vzz is the tensor's principal value of largest size. A coupling is the size of eQVzz/h, for the isotope's tabulated quadrupole moment Q (Stone, IAEA, INDC(NDS)-0833, 2021). A site's number counts its element's sites in the structure's order.", "Any hyperfine field from the 4f moments of Nd and Tb is left out.", "The remaining notes are on the crystal's structure and ground state.", "Nd and Tb are calculated as trivalent, with their 4f electrons held in the core, so those moments and levels are left out. Their PAW files are pslibrary's, regenerated with an added f projector that was set by agreement with VASP.", "The gap in r²SCAN+rVV10 is usually too narrow, but the 4f levels that are left out, above all Pr's and Tb's, can really lie inside a wide gap, and make the real one narrower still."], "structure": {"cell": {"a": 7.186, "b": 12.446, "c": 7.992, "beta": 107.45}, "sites": [["Rb", "2a", 0, 0, 0], ["Rb", "4g", 0, 0.3321, 0], ["Nd", "4h", 0, 0.1666, 0.5], ["Tb", "2d", 0, 0.5, 0.5], ["S", "4i", 0.2405, 0, 0.6983], ["S", "8j", 0.229, 0.3371, 0.6982]], "relaxed_in": "r²SCAN+rVV10", "starting_structure": "a calculated one from the Alexandria database"}, "values": {"sites": {"Rb1": {"Vzz_1e21_V_per_m2": -5.9, "asymmetry": 0.02, "Vzz_axis": "at 43° to its shortest bond (to S)", "isotope": "87Rb", "quadrupole_coupling_size_MHz": 19.0, "highest_NQR_line_MHz": 9.52}, "Rb2": {"Vzz_1e21_V_per_m2": -5.83, "asymmetry": 0.01, "Vzz_axis": "at 43° to its shortest bond (to S)", "isotope": "87Rb", "quadrupole_coupling_size_MHz": 18.8, "highest_NQR_line_MHz": 9.4}, "Nd": {"Vzz_1e21_V_per_m2": null}, "Tb": {"Vzz_1e21_V_per_m2": null}, "S1": {"Vzz_1e21_V_per_m2": 0.35, "asymmetry": 0.1, "isotope": "33S", "quadrupole_coupling_size_MHz": 0.592, "highest_NQR_line_MHz": 0.297}, "S2": {"Vzz_1e21_V_per_m2": 0.35, "asymmetry": 0.1, "isotope": "33S", "quadrupole_coupling_size_MHz": 0.593, "highest_NQR_line_MHz": 0.297}}}, "ground_state": {"method": "r²SCAN+rVV10", "program": "our DFT code", "energy_above_hull_meV_per_atom": 3, "magnetic_order_without_4f_moments": "none"}, "notes_on_the_results": {"notes": ["In 10²¹ V/m², Vzz comes out as +5.08 (asymmetry 0.00) at Nd and +3.4 (asymmetry 0.01) at Tb. That isn't given as a value, since the 4f electrons are frozen as a round shell, which leaves out their own gradient."]}, "run_times": {"this_property": ["Our DFT code, r²SCAN+rVV10 single point with electric field gradients (12 atoms, 108 k-points): 11 s on 16 vCPUs (Intel Xeon)."]}}